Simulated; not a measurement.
{"formula": "Ho4Sb3", "space_group": "I-43d", "property": "plasma frequency and Fermi velocity", "method": {"name": "r²SCAN+rVV10", "program": "Our DFT code and BoltzTraP2 26.3.1", "known_error": "In our tests on 28 metals, its plasma frequencies missed the measured ones by 13% in the median and were mostly too high, most of all in the magnets Fe and FeSn, at 1.7 and 2.6 times the measured."}, "notes": ["BoltzTraP2 interpolated the bands from 34 irreducible k-points. The sums over the Fermi surface are at 300 K, without spin–orbit coupling. The plasma frequency is Drude's, unscreened. All electrons are taken to have one mean free path λ, which isn't calculated. Correlations that make electrons heavier are left out.", "The remaining notes are on the crystal's structure and ground state.", "Ho is calculated as trivalent, with its 4f electrons held in the core, so their moment and levels are left out. Its PAW file is pslibrary's, regenerated with an added f projector that was set by agreement with VASP.", "The ground state's values with spin–orbit coupling are our DFT code's without it, plus the changes that VASP finds in r²SCAN, since our DFT code can't add it with our PAW files that hold 4f electrons in the core."], "values": {"plasma_frequency_eV": 2.4, "rms_fermi_velocity_1e5_m_per_s": 2.53, "resistivity_times_mean_free_path_1e-16_ohm_m2": 22.9}, "structure": {"cell": {"a": 9.072}, "sites": [["Ho", "16c", 0.0723, 0.0723, 0.0723], ["Sb", "12a", 0.375, 0, 0.25]], "relaxed_in": "r²SCAN+rVV10", "starting_structure": "a measured one from the Crystallography Open Database"}, "ground_state": {"method": "r²SCAN+rVV10", "program": "our DFT code", "energy_above_hull_meV_per_atom": 40, "magnetic_order_without_4f_moments": "none"}, "notes_on_the_results": {"notes": ["On their own k-mesh, these sums have 0.92 states per eV and atom at the Fermi level."]}, "run_times": {"this_property": ["Our DFT code, r²SCAN+rVV10 single point with band energies (14 atoms, 5×5×5 k-mesh, bands at 16 k-points): 28 s on 4 vCPUs (AMD EPYC).", "Our DFT code, r²SCAN+rVV10 single point with band energies, 2 runs (14 atoms, 5×5×5 k-mesh): 14 s (bands at 34 k-points) and 49 s (bands at 320 k-points) on 16 vCPUs (AMD EPYC).", "BoltzTraP2, band interpolation and Boltzmann transport, 2 runs (14 atoms, 6 bands): 3 s (16 irreducible k-points) and 3 s (34 irreducible k-points) on 4 vCPUs (Intel Xeon).", "Together these used 19 vCPU-minutes."]}}